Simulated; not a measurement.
{"formula": "Ga3AlBr6", "space_group": "Cmc2_1", "property": "band gap", "method": {"name": "HSE06, without phonons or spin–orbit coupling, but for the values that name the coupling", "program": "dft", "known_error": "In our tests on 31 oxides and halides of Zn, Cd, Ga, In, Ge, Sn or Sb, HSE06's gap was nearly always narrower than the measured one, by 0.55 eV on average."}, "notes": ["HSE06's band edges were sought on its k-mesh, at points where the ground state's bands lie at or near their edges, and where its own levels pointed to a narrower gap. So a place that symmetry doesn't fix is usually taken from those bands, and is only rough.", "Coordinates of k are in the reciprocal axes of the conventional cell."], "caution": "The crystal's structure or ground state is in some doubt; see the notes after the results.", "structure": {"cell": {"a": 11.437, "b": 15.87, "c": 7.035}, "sites": [["Ga", "4a", 0, 0.0853, 0], ["Ga", "8b", 0.18, 0.4162, 0.0773], ["Al", "4a", 0, 0.279, 0.5994], ["Br", "4a", 0, 0.2437, 0.2839], ["Br", "4a", 0, 0.4256, 0.6166], ["Br", "8b", 0.1644, 0.2308, 0.7576], ["Br", "8b", 0.1773, 0.031, 0.2877]], "relaxed_in": "r²SCAN+rVV10", "starting_structure": "a calculated one from the Alexandria database"}, "values": {"band_gap_eV": 3.49, "gap_type": "indirect", "valence_top_at": "near k = (0.61, 0.02, 0.3)", "conduction_bottom_at": "zone-boundary point k = (0, 1, 0)", "least_direct_gap_eV": 3.61, "least_direct_gap_at": "zone-boundary point k = (0, 1, 0)", "band_gap_with_spin_orbit_eV": 3.47}, "ground_state": {"method": "r²SCAN+rVV10", "program": "dft", "energy_above_hull_meV_per_atom": 90, "band_gap_eV": 3.06, "magnetic_order": "none"}, "notes_on_the_results": {"notes": ["The gap with spin–orbit coupling is HSE06's, less the 0.02 eV that the coupling takes from the gap in r²SCAN on this structure.", "The remaining notes are on the crystal's structure and ground state.", "The crystal's relaxation moved far from the starting structure."]}, "run_times": {"this_property": ["HSE06 single point with band energies (20 atoms, 8 k-points, bands at 4 k-points): 30 s on 16 vCPUs (Intel Xeon).", "r²SCAN single point (20 atoms, 16 k-points): 17 s on 4 vCPUs (Intel Xeon).", "r²SCAN single point (20 atoms, 72 k-points): 7 s on 16 vCPUs (AMD EPYC).", "r²SCAN single point with band energies, 3 runs (20 atoms, 16 k-points): from 16 s (bands at 38 k-points) to 19 s (bands at 47 k-points) on 16 vCPUs (Intel Xeon), summing to 52 s.", "r²SCAN+SOC single point with band energies (20 atoms, 16 k-points, with a search for the band edges over many further k-points): 90 s on 16 vCPUs (Intel Xeon).", "Together these used 49 vCPU-minutes.", "Of these, the runs added for a study of the band edges with spin–orbit coupling (methods run: r²SCAN, r²SCAN+SOC) used 41 vCPU-minutes.", "A calculation may also rest on runs that weren't added for it."]}}